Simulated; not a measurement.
{"material": "amorphous Zn₅₇Mg₂₀Ga₁₄Al₉ oxide", "nominal_atomic_percent": {"Al": 4.26, "Ga": 6.62, "Mg": 9.46, "O": 52.72, "Zn": 26.95}, "how_its_cells_were_made": "The learned potential PET-MAD-S 1.6 cooled 6 melts of about 100 atoms (starting temperature 2600 to 3000 K) at 57 to 66 K/ps, with its pressure corrected to DFT's, to 45% of their starting temperature, and then to 300 K in a few ps. VASP, in r²SCAN+rVV10 without spin, then relaxed each glass's atoms and volume at 0 K. Springs kept the hot anions from pairing. So fast a quench leaves more disorder than a real glass has, and the composition may really crystallise or unmix.", "cells": 6, "density": {"method": "The volume that VASP's r²SCAN+rVV10 gave after the learned potential's quench.", "known_error": "It was 4% from the measured density (root mean square) in 45 oxide glasses and dense films.", "g_per_cm3": 4.73}, "thermal_conductivity": {"method": "Calculated by the harmonic theory of Allen and Feldman, in r²SCAN+rVV10 without spin, by our plane-wave PAW DFT code. That relaxed each cell's atoms again at its volume, to 0.003 eV/Å, and found its force constants by perturbation theory, at 500 eV and Γ. They were interpolated to 4×4×4 wavevectors, with the long-ranged forces of the Born charges. A mode's diffusivity sums its couplings to the others by the heat flux, and we gave that sum's delta function a Gaussian's standard deviation of 1 to 1.1 meV, which is four spacings of the lower half of the modes. The modes have Bose–Einstein statistics, and the structure is frozen at every temperature. Anharmonicity, the long free paths of sound waves, any electrons' heat and a film's interfaces are left out.", "known_error": "It usually reads low, and it failed its check on films. For about 55 bulk oxide glasses at room temperature, it gave a median 0.8 of the measured value, and 0.65 to 1.1 for eight in ten. About a quarter of those were measured as diffusivities, which we multiplied by our own heat capacities. For 19 oxide and nitride films the median was 0.8 too, but that range was 0.5 to 1.6, and it predicted the changes between one laboratory's films no better than assuming none. In–Zn and In–Ga–Zn oxides read 0.45 to 0.75, and no oxide of Hf or Zr could be checked. Other temperatures are nearly unchecked, and the cold values can be much lower still, as Si₃N₄'s was at 100 K.", "numerical_tests": "In tests on three to fourteen oxide cells each, other k-points, a higher cutoff or HSE06 moved the value at 300 K by under 2%. Twice the atoms moved Al₂O₃'s by 2%, and SiO₂'s by −1 ± 8%. VASP's force constants, with our own sum, agreed within 3% in two cells.", "at_300_k_w_per_m_k": 0.835, "its_standard_error_over_the_cells": 0.007, "by_cell_at_300_k_w_per_m_k": {"1": 0.808, "2": 0.828, "3": 0.849, "4": 0.841, "5": 0.83, "6": 0.852}, "thermal_diffusivity_at_300_k_mm2_per_s": 0.314, "by_temperature_w_per_m_k": {"100 K": 0.466, "150 K": 0.617, "200 K": 0.718, "250 K": 0.787, "300 K": 0.835, "400 K": 0.892, "500 K": 0.924, "600 K": 0.942}}, "minimum_thermal_conductivity": {"method": "Cahill and Pohl's formula, for comparison, with the speeds of sound from Voigt's averages of VASP's r²SCAN+rVV10 elastic constants. For those a learned potential proposed how the ions follow a strain.", "known_error": "For about 75 oxides and nitrides, the value at 300 K was a median 1.0 times the measured one, and 0.7 to 1.6 for eight in ten. Such cells' Young's moduli average about a fifth under the measured ones, so the speeds are probably a tenth low.", "longitudinal_and_transverse_speeds_km_per_s": [5.69, 2.87], "at_300_k_w_per_m_k": 1.1, "at_high_temperature_w_per_m_k": 1.2}, "thermodynamics": {"method": "Our harmonic sums over the same r²SCAN+rVV10 modes of our DFT code, at constant volume.", "known_error": "They weren't checked against measurements. They leave out anharmonicity, expansion, the glass transition and the configurational entropy.", "heat_capacity_j_per_g_k": {"100 K": 0.242, "150 K": 0.357, "200 K": 0.447, "250 K": 0.513, "300 K": 0.561, "400 K": 0.623, "500 K": 0.657, "600 K": 0.678}, "vibrational_entropy_at_300_k_j_per_k_and_mole_of_atoms": 20.6, "zero_point_energy_mev_per_atom": 65.8}, "vibrations": {"method": "Our sums over the same harmonic r²SCAN+rVV10 modes and Allen–Feldman diffusivities of our DFT code, with the cells pooled. A participation ratio is 1 where all atoms share a mode's energy equally.", "known_error": "They weren't checked against measurements. In four cells of various glasses, VASP's wavenumbers agreed within about 5 cm⁻¹ (root mean square). So small a cell describes the lowest band poorly, and overstates a localised mode's participation ratio.", "columns": ["per cent of the modes", "their mean diffusivity in mm²/s", "per cent of the conductivity at 300 K", "their mean participation ratio at Γ", "per cent of the infrared intensity at Γ, by the Born charges of every cell"], "by_wavenumber_per_cm": {"0 to 50": [1.3, 1.003, 5.5, 0.13, 0.2], "50 to 100": [8.4, 0.48, 16.6, 0.28, 1.0], "100 to 150": [11.7, 0.407, 19.2, 0.32, 1.9], "150 to 200": [9.7, 0.388, 14.7, 0.38, 2.8], "200 to 250": [7.8, 0.331, 9.7, 0.39, 3.8], "250 to 300": [7.1, 0.279, 7.2, 0.39, 5.5], "300 to 350": [6.8, 0.23, 5.3, 0.34, 7.9], "350 to 400": [7.0, 0.215, 4.8, 0.32, 10.6], "400 to 450": [6.8, 0.212, 4.3, 0.29, 13.8], "450 to 500": [6.5, 0.205, 3.6, 0.27, 12.8], "500 to 550": [6.0, 0.203, 3.1, 0.25, 9.8], "550 to 600": [5.6, 0.189, 2.4, 0.2, 7.7], "600 to 650": [4.5, 0.167, 1.6, 0.16, 6.5], "650 to 700": [4.2, 0.14, 1.1, 0.12, 5.2], "700 to 750": [2.6, 0.121, 0.5, 0.09, 4.2], "750 to 800": [2.4, 0.086, 0.3, 0.07, 3.2], "800 to 850": [1.0, 0.088, 0.1, 0.05, 1.9], "850 to 900": [0.3, 0.053, 0.0, 0.03, 1.0], "900 to 950": [0.1, 0.027, 0.0, 0.02, 0.2], "950 to 1000": [0.1, 0.035, 0.0, 0.02, 0.2]}}, "dielectric_response": {"method": "Perturbation theory in r²SCAN+rVV10 by our DFT code, on a shifted 2×2×2 mesh, with the ions' part from the harmonic modes at Γ. One soft mode can dominate that part in a cell, so these are medians over every cell.", "known_error": "These weren't themselves checked against measurements. In 356 oxide cells both constants were a median 2% above those of a method in VASP, whose static constant erred by about 25% against measured oxides. That one was 1.6 to 1.8 times too high for five of nine films with much La or Zr, and only 0.4 to 0.6 of the four highest measured constants, those of Nb₂O₅, SrTa₂O₆, LaLuO₃ and a bismuth borate.", "electronic_dielectric_constant": 3.61, "static_dielectric_constant": 12.2, "mean_born_charges_e": {"Al": 2.65, "Ga": 2.76, "Mg": 2.02, "O": -1.96, "Zn": 2.04}}, "run_times": ["r²SCAN+rVV10 relaxation, perturbation theory with a field and Allen–Feldman sums in our DFT code, 6 runs (99 to 102 atoms): 509 to 736 s each on 16 vCPUs (AMD EPYC)."]}